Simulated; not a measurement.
{"material": "amorphous SiO₂/largely crystalline HfO₂ with an oxide layer of 50% Gd and 50% Yb", "family": "dipole layers between amorphous silica and largely crystalline hafnia", "design": {"dopant": "Gd", "codopant": "Yb", "share": 50}, "added_cations_1e14_per_cm2": {"Gd": 3.63, "Yb": 3.63}, "method": "Learned potentials made this structure. NEP89 quenched the two films, and PET-MAD relaxed them, and then, with every mass set to 25 u, melted the middle of the stack at 5000 K, held it at 3200 K for 4.5 ps, cooled it to 1400 K in 9 ps and then to 100 K, and relaxed it. r²SCAN in VASP at 420 eV (PAW, Γ point, dipole correction) then relaxed it for up to 12 steps, towards 0.12 eV/Å. Atoms tagged 0 stayed where the potentials put them, and those tagged 2 moved as one body. A threshold shift is the vacuum step of a blank, which is the same stack with a layer of HfO₂, less this stack's. The learned potential is poor for open 4f shells, so it melted Y in place of Gd, and only the DFT relaxation tells the two apart. There Gd is trivalent, with its 4f electrons held in the core, so their levels are left out of the gap. The learned potential is poor for open 4f shells, so it melted Lu in place of Yb, and only the DFT relaxation tells the two apart. There Yb is trivalent, with its 4f electrons held in the core, so their levels are left out of the gap. Our DFT code has no PAW file of Eu, Gd or Yb with 4f in the core, so VASP calculated these cells. The undoped ones are our DFT code's.", "check_against_measurements": "This method missed its check: for six elements, differences between mean shifts were 0.32 V off, where 0.25 was allowed and predicting no change gives 0.44. That supports a large change's direction, and not its size. The other quantities are unchecked. Measured with Gd alone, in other stacks: about −0.35 V from a cap of unknown dose, though +0.11 V without the gate's silicon overlayer (Caraveo-Frescas et al., Applied Physics Letters, 2012). No measured shift was compared for Yb.", "limits": "There is no silicon channel, gate metal or fixed charge, and the layer was put at the interface by hand. The potentials have no explicit long-range electrostatics. PET-MAD's energies favour large dipoles more than r²SCAN's do, so it probably exaggerates differences between layers. The slab's free faces can set its gap. The melt's height is fixed by an assumed volume for each oxide, which the added thickness mostly repeats.", "note": "This is one small glass. Its step scatters from glass to glass by 0.6 to 1.2 V, depending on the layer, so only the mean of many is a prediction. A state's shares are of its weight inside VASP's PAW spheres, and another division would give other shares.", "zero_of_the_shifts": "The blank only adds HfO₂ to HfO₂, which should shift nothing, yet its vacuum step lies 0.26 ± 0.05 V from that of the stack with no layer, for an unknown cause. So the zero of these shifts is unsure by about that much, and those from the blank were mostly more negative than the measured ones.", "threshold_shift_of_all_cells_V": {"mean": -0.424, "standard_error": 0.083, "cells": 128, "mean_from_the_stack_with_no_layer": -0.159}, "r2SCAN": {"vacuum_step_hafnia_less_silica_eV": -1.58, "slab_gap_eV": 3.917, "highest_filled_state_shares": {"Si": 0.01, "O": 0.99, "Hf": 0.0, "Gd": 0.0, "Yb": 0.01}, "lowest_empty_state_shares": {"Si": 0.0, "O": 0.13, "Hf": 0.86, "Gd": 0.01, "Yb": 0.0}, "threshold_shift_V": 0.332, "largest_force_left_eV_per_angstrom": 0.08, "dopants": {"Gd": {"effective_coordination_number": 5.89, "oxygen_bond_angstrom": 2.311, "share_of_its_oxygens_on_Si": 0.25, "share_of_its_oxygens_on_Hf": 0.8}, "Yb": {"effective_coordination_number": 5.73, "oxygen_bond_angstrom": 2.228, "share_of_its_oxygens_on_Si": 0.47, "share_of_its_oxygens_on_Hf": 0.58}}, "Si_O_Si_bridges": 42, "oxygens_on_one_Si": 12, "O_O_bonds": 0}, "structure_from_the_learned_potentials": {"cell_angstrom": [10.5, 10.5, 29.0], "elements": "Si O O O O O O Si O Si O O Si O Si Si O O O O O O O Si O Si Si Si O Si O O Si O Si O O O Si Si O O O O O O Si Si O O O O O O Si Si O O O O O Si Si O O O O Si O Si O Si Hf O O Hf O O Hf Hf Hf O O Hf O O Hf O O O O O O Hf Hf O O Hf O O O O O O O O Hf O O Hf O O Hf Hf O O Hf O O O O O O Hf O Hf O O O Hf O O O Hf Hf Hf Hf O O O O O Hf Hf O O Gd O Yb Gd O O Yb O Yb O O O Yb O O Gd Gd O", "tags": "11101010101011101001100101010110001111101001011000011100110100110100000121111222111222112121221211121112111222122122121122212111121221212121222211111111111111111111", "positions_angstrom": [[9.02, 7.604, 13.896], [2.471, 0.251, 11.143], [1.982, 0.459, 20.12], [4.388, 4.452, 6.077], [0.735, 6.338, 11.309], [7.135, 4.186, 6.01], [2.893, 2.803, 12.316], [8.097, 5.47, 6.386], [9.008, 1.954, 10.323], [2.338, 1.19, 5.822], [6.471, 1.348, 9.811], [5.652, 2.505, 7.455], [5.735, 6.309, 9.053], [7.188, 6.34, 9.841], [0.368, 8.821, 16.162], [0.326, 8.301, 8.446], [5.099, 8.33, 14.438], [5.387, 7.601, 8.055], [7.51, 8.94, 6.988], [4.764, 1.16, 11.922], [3.473, 5.785, 12.429], [2.685, 3.723, 7.789], [7.8, 0.941, 7.579], [10.21, 3.073, 10.399], [9.202, 10.196, 5.433], [7.478, 2.274, 10.691], [0.176, 9.542, 5.764], [4.148, 6.87, 11.483], [9.549, 5.746, 5.685], [3.336, 1.613, 11.276], [9.196, 7.668, 12.297], [5.148, 8.707, 5.793], [6.307, 1.23, 8.226], [0.181, 9.492, 7.378], [2.12, 9.206, 10.79], [7.184, 2.026, 12.299], [9.804, 8.012, 9.683], [4.466, 6.219, 10.019], [8.095, 4.996, 9.508], [5.132, 10.328, 6.049], [9.269, 6.065, 14.386], [1.743, 5.409, 5.849], [5.978, 4.854, 8.291], [9.57, 4.545, 10.006], [0.517, 6.892, 7.656], [3.396, 2.099, 9.701], [5.798, 1.552, 13.098], [0.481, 6.482, 6.082], [0.49, 7.967, 5.297], [2.345, 2.781, 5.364], [3.814, 0.568, 5.504], [5.625, 7.353, 12.026], [1.709, 8.812, 9.252], [0.204, 3.225, 11.893], [2.765, 4.144, 6.219], [6.256, 7.944, 6.724], [7.203, 3.822, 10.297], [5.442, 2.932, 13.96], [8.501, 5.274, 7.961], [7.561, 0.668, 16.228], [6.557, 0.323, 5.386], [7.849, 10.387, 6.317], [6.07, 7.409, 13.552], [0.798, 8.939, 11.679], [1.267, 0.123, 5.192], [0.868, 2.627, 9.335], [5.297, 0.058, 7.675], [2.272, 2.344, 8.535], [1.971, 1.234, 7.405], [5.749, 4.013, 6.9], [7.004, 6.656, 6.106], [10.386, 7.67, 11.208], [9.966, 2.19, 23.373], [1.744, 5.42, 17.986], [7.024, 3.97, 20.156], [0.516, 5.796, 19.632], [9.841, 7.595, 19.631], [3.568, 3.938, 23.799], [2.126, 7.437, 22.278], [4.717, 5.687, 23.366], [3.218, 3.854, 18.208], [6.991, 2.305, 18.11], [4.683, 10.293, 16.86], [9.964, 5.689, 23.381], [5.966, 5.688, 21.781], [6.008, 0.436, 23.747], [0.628, 2.069, 19.681], [10.007, 0.327, 19.763], [8.817, 7.44, 23.808], [3.879, 7.594, 16.426], [8.82, 0.446, 23.808], [9.237, 3.893, 15.986], [8.818, 3.938, 23.803], [4.715, 9.184, 23.371], [2.943, 7.271, 18.041], [0.716, 9.182, 21.796], [7.197, 9.183, 18.226], [8.185, 3.947, 17.698], [9.564, 2.698, 18.621], [0.759, 3.94, 23.746], [7.075, 7.363, 20.112], [4.287, 5.63, 18.199], [4.449, 3.871, 19.901], [3.244, 9.186, 21.984], [6.918, 5.623, 18.188], [2.237, 9.215, 18.282], [3.354, 3.21, 14.405], [8.495, 2.19, 21.984], [0.76, 0.439, 23.746], [7.381, 7.439, 22.274], [5.863, 0.432, 14.249], [3.568, 7.437, 23.798], [9.967, 9.188, 23.383], [5.649, 5.616, 19.746], [8.494, 9.191, 21.997], [3.24, 5.687, 21.982], [0.622, 9.199, 19.576], [0.723, 2.188, 21.79], [4.626, 0.342, 19.717], [7.114, 0.528, 20.161], [0.714, 5.692, 21.794], [3.247, 2.186, 21.989], [6.009, 3.944, 23.746], [5.793, 2.232, 19.71], [3.569, 0.435, 23.802], [5.865, 9.218, 19.731], [1.942, 2.13, 18.113], [4.48, 2.212, 18.003], [7.356, 7.359, 16.474], [7.382, 0.44, 22.28], [1.832, 7.3, 20.044], [8.493, 5.69, 21.993], [6.008, 7.434, 23.742], [8.186, 7.314, 18.32], [7.379, 3.94, 22.274], [3.254, 0.504, 18.29], [4.715, 2.187, 23.378], [4.566, 7.751, 19.376], [5.969, 2.194, 21.796], [9.796, 8.601, 14.912], [0.758, 7.439, 23.756], [5.969, 9.183, 21.789], [2.13, 3.937, 22.273], [2.132, 0.436, 22.275], [1.546, 9.772, 15.657], [10.012, 9.304, 17.52], [0.386, 5.322, 15.937], [7.482, 8.196, 13.922], [6.712, 9.325, 15.791], [5.492, 5.979, 16.281], [3.382, 1.451, 15.114], [3.341, 8.272, 11.288], [5.746, 1.864, 16.175], [1.543, 3.959, 20.085], [1.592, 4.753, 12.294], [6.702, 3.97, 16.138], [0.973, 7.358, 16.579], [3.796, 4.076, 16.198], [3.558, 9.721, 15.133], [1.646, 4.375, 14.417], [6.265, 5.894, 14.148], [7.782, 4.285, 14.324], [8.445, 0.586, 18.227], [9.508, 5.549, 18.199]]}, "structure_after_r2SCAN": {"cell_angstrom": [10.5, 10.5, 29.0], "elements": "Si O O O O O O Si O Si O O Si O Si Si O O O O O O O Si O Si Si Si O Si O O Si O Si O O O Si Si O O O O O O Si Si O O O O O O Si Si O O O O O Si Si O O O O Si O Si O Si Hf O O Hf O O Hf Hf Hf O O Hf O O Hf O O O O O O Hf Hf O O Hf O O O O O O O O Hf O O Hf O O Hf Hf O O Hf O O O O O O Hf O Hf O O O Hf O O O Hf Hf Hf Hf O O O O O Hf Hf O O Gd O Yb Gd O O Yb O Yb O O O Yb O O Gd Gd O", "tags": "11101010101011101001100101010110001111101001011000011100110100110100000121111222111222112121221211121112111222122122121122212111121221212121222211111111111111111111", "positions_angstrom": [[9.042, 7.38, 13.801], [2.348, 0.269, 11.067], [1.78, 0.213, 19.915], [4.388, 4.452, 6.077], [0.858, 6.296, 11.126], [7.135, 4.186, 6.01], [2.896, 2.748, 12.183], [8.097, 5.47, 6.386], [9.024, 1.923, 10.368], [2.338, 1.19, 5.822], [6.486, 1.323, 9.807], [5.652, 2.505, 7.455], [5.724, 6.309, 9.052], [7.17, 6.313, 9.852], [0.336, 8.63, 16.096], [0.326, 8.301, 8.446], [5.171, 7.908, 14.503], [5.387, 7.601, 8.055], [7.51, 8.94, 6.988], [4.73, 0.999, 11.773], [3.464, 5.906, 12.454], [2.685, 3.723, 7.789], [7.8, 0.941, 7.579], [10.203, 3.07, 10.435], [9.202, 10.196, 5.433], [7.481, 2.232, 10.7], [0.176, 9.542, 5.764], [4.141, 6.928, 11.443], [9.549, 5.746, 5.685], [3.328, 1.544, 11.165], [9.249, 7.448, 12.214], [5.148, 8.707, 5.793], [6.307, 1.23, 8.226], [0.181, 9.492, 7.378], [2.09, 9.201, 10.766], [7.133, 1.938, 12.303], [9.792, 8.007, 9.663], [4.433, 6.223, 10.001], [8.075, 4.974, 9.502], [5.132, 10.328, 6.049], [9.261, 5.831, 14.25], [1.743, 5.409, 5.849], [5.978, 4.854, 8.291], [9.547, 4.513, 9.994], [0.517, 6.892, 7.656], [3.454, 2.041, 9.614], [5.722, 1.317, 12.998], [0.481, 6.482, 6.082], [0.49, 7.967, 5.297], [2.345, 2.781, 5.364], [3.814, 0.568, 5.504], [5.636, 7.396, 11.942], [1.714, 8.784, 9.236], [0.14, 3.286, 11.942], [2.765, 4.144, 6.219], [6.256, 7.944, 6.724], [7.202, 3.787, 10.319], [5.272, 2.639, 13.886], [8.501, 5.274, 7.961], [7.437, 0.452, 16.062], [6.557, 0.323, 5.386], [7.849, 10.387, 6.317], [6.139, 7.181, 13.433], [0.795, 8.863, 11.672], [1.267, 0.123, 5.192], [0.916, 2.638, 9.417], [5.297, 0.058, 7.675], [2.272, 2.344, 8.535], [1.971, 1.234, 7.405], [5.749, 4.013, 6.9], [7.004, 6.656, 6.106], [10.428, 7.581, 11.136], [9.673, 1.906, 23.168], [1.561, 5.096, 17.828], [6.774, 3.688, 19.986], [0.316, 5.518, 19.45], [9.649, 7.366, 19.362], [3.275, 3.655, 23.594], [1.832, 7.153, 22.072], [4.423, 5.403, 23.16], [3.062, 3.566, 17.994], [6.792, 2.064, 17.944], [4.589, 9.977, 16.703], [9.671, 5.405, 23.176], [5.673, 5.404, 21.576], [5.715, 0.153, 23.542], [0.442, 1.802, 19.486], [9.825, 0.074, 19.676], [8.523, 7.156, 23.603], [3.566, 7.273, 16.187], [8.526, 0.162, 23.602], [9.161, 3.631, 15.846], [8.524, 3.654, 23.598], [4.422, 8.9, 23.166], [2.738, 6.98, 17.86], [0.422, 8.898, 21.591], [7.036, 8.871, 18.049], [8.016, 3.664, 17.499], [9.384, 2.417, 18.428], [0.466, 3.657, 23.541], [6.837, 7.065, 19.944], [4.084, 5.359, 17.986], [4.229, 3.585, 19.683], [2.95, 8.902, 21.778], [6.688, 5.318, 17.99], [2.14, 8.93, 18.188], [3.216, 2.887, 14.301], [8.202, 1.906, 21.779], [0.466, 0.155, 23.541], [7.088, 7.155, 22.069], [5.744, 0.122, 14.075], [3.274, 7.153, 23.593], [9.674, 8.904, 23.178], [5.417, 5.339, 19.536], [8.201, 8.907, 21.792], [2.947, 5.404, 21.777], [0.441, 8.961, 19.372], [0.429, 1.904, 21.585], [4.409, 0.04, 19.479], [6.863, 0.244, 19.975], [0.421, 5.408, 21.589], [2.953, 1.902, 21.784], [5.716, 3.66, 23.541], [5.567, 1.945, 19.513], [3.275, 0.151, 23.597], [5.647, 8.941, 19.516], [1.77, 1.873, 17.922], [4.298, 1.915, 17.808], [7.343, 7.05, 16.316], [7.089, 0.156, 22.074], [1.603, 7.018, 19.866], [8.2, 5.406, 21.788], [5.714, 7.15, 23.537], [7.972, 6.964, 18.199], [7.086, 3.656, 22.069], [3.061, 0.221, 18.037], [4.422, 1.903, 23.173], [4.39, 7.447, 19.174], [5.676, 1.91, 21.59], [9.822, 8.368, 14.818], [0.465, 7.156, 23.55], [5.676, 8.899, 21.584], [1.837, 3.653, 22.068], [1.838, 0.152, 22.07], [1.58, 9.492, 15.582], [10.014, 9.281, 17.376], [0.3, 5.076, 15.797], [7.518, 7.994, 13.818], [6.698, 9.058, 15.703], [5.326, 5.735, 16.014], [3.253, 1.126, 14.99], [3.372, 8.355, 11.272], [5.612, 1.619, 16.025], [1.295, 3.684, 19.934], [1.681, 4.727, 12.192], [6.622, 3.693, 15.917], [0.795, 7.15, 16.639], [3.735, 3.767, 16.033], [3.548, 9.372, 14.966], [1.642, 4.221, 14.283], [6.333, 5.628, 13.874], [7.8, 3.978, 14.104], [8.285, 0.334, 18.105], [9.275, 5.23, 18.115]]}, "run_times": ["melt and quench of 2 cells with the learned potential PET-MAD, 64 runs (164 atoms): 2,868 to 4,470 s each on 4 vCPUs (AMD EPYC, Intel Xeon).", "r²SCAN relaxation in VASP, 128 runs (164 atoms): 917 to 5,126 s each on 16 vCPUs (AMD EPYC, Intel Xeon).", "HSE06 single point in VASP, 4 runs (164 atoms): 1,371 to 2,022 s each on 16 vCPUs (AMD EPYC, Intel Xeon)."]}